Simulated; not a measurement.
{"formula": "Sn3Bi2Sb6", "space_group": "R-3m", "property": "Mössbauer parameters", "of": {"nucleus": "119Sn"}, "method": {"name": "r²SCAN+rVV10", "program": "dft", "known_error": "In our tests its isomer shifts missed 27 measured ones by 0.12 mm/s on average, and its splittings were typically a quarter off, and too large for tin(II)."}, "notes": ["The parameters are for atoms at rest. Velocities are for the γ ray of 23.87 keV. The splitting has the sign of eQVzz, for the excited level's tabulated quadrupole moment Q of −132 mb (Stone, IAEA, INDC(NDS)-0833, 2021). A site's number counts its element's sites in the structure's order.", "The isomer shift is against CaSnO₃ or SnO₂, from the density at the nucleus by a straight line that is fitted to the measured shifts of 27 sites. How well it ranks similar crystals hasn't been tested.", "Spin–orbit coupling is left out, which can move the gradients at and beside Sn, Bi and Sb. In our tests it moved some heavy elements' by next to nothing, and Bi's in Bi₂Se₃ by over half."], "caution": "Some of these results are doubtful; see the notes after them.", "values": {"sites": {"Sn1": {"isomer_shift_mm_per_s": 3.02, "quadrupole_splitting_mm_per_s": null}, "Sn2": {"isomer_shift_mm_per_s": 2.74, "quadrupole_splitting_mm_per_s": 0.17, "Vzz_1e21_V_per_m2": -2.01, "asymmetry": 0, "Vzz_axis": "along c"}}, "mean_isomer_shift_mm_per_s": 2.84}, "structure": {"cell": {"a": 4.402, "c": 60.374}, "sites": [["Sn", "3a", 0, 0, 0], ["Sn", "6c", 0, 0, 0.2779], ["Bi", "6c", 0, 0, 0.1807], ["Sb", "6c", 0, 0, 0.0896], ["Sb", "6c", 0, 0, 0.3632], ["Sb", "6c", 0, 0, 0.4479]], "relaxed_in": "r²SCAN+rVV10", "starting_structure": "a calculated one, made by putting other elements into a structure from the Materials Project or the Crystallography Open Database and relaxing it with the learned potential PET-OMat"}, "ground_state": {"method": "r²SCAN+rVV10", "program": "dft", "energy_above_hull_meV_per_atom": 22, "magnetic_order": "none"}, "notes_on_the_results": {"notes": ["At Sn1 the quadrupole splitting comes out as 0.10 mm/s in size. That isn't given as a value, since a coarser mesh of k-points changes it by 0.06 mm/s.", "At Sn2, a coarser mesh of k-points changes the quadrupole splitting by 0.03 mm/s.", "By Löwdin's projections, Sn2's valence shell holds 1.68 s and 2.31 p electrons, of which the p orbital along the axis of Vzz holds 0.80 electrons, and the two across it 0.75 each on average. These counts move charge from anions to cations, so they compare only between sites with like neighbours, and to about 0.03 electron. In our tests an imbalance of under 0.2 electron followed the gradient poorly. In a few test crystals an s electron was worth about +3.6 mm/s of shift, and a p electron −0.4."]}, "run_times": {"this_property": ["r²SCAN+rVV10 single point with electric field gradients, 2 runs (11 atoms): 12 s (242 k-points) and 15 s (675 k-points) on 16 vCPUs (AMD EPYC).", "r²SCAN+rVV10 single point (11 atoms, 242 k-points): 10 s on 16 vCPUs (AMD EPYC).", "Together these used 9.9 vCPU-minutes."]}}